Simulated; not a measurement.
{"series": "Crystals in Fm-3m with 1+2 Li and 1 X in the primitive cell: Hall coefficients", "what_changes": "the element X, and at times its site or the structure's type", "about": "These values are gathered from the members' own records, and the series may have further members that aren't given here. A pair of members is compared in the methods that have both. The methods disagree on it if two put it in opposite orders, each by more than any stated margin, and it's otherwise too close to tell if one is within that margin. Signs are counted likewise. A percentage is null where the mean size is within the margin. Agreement between methods doesn't show that they're right.", "quantities": [{"quantity": "the mean weak-field Hall coefficient at 295 K, for equal mean free paths, in 1e-10 m³/C", "methods_and_checks": ["Plane-wave PAW DFT, on perfect crystals at zero pressure, some of which may really be disordered, or stable only at another pressure or temperature. The main method is r²SCAN. Every method takes the main one's 0 K lattice. The transport is semiclassical, and the scattering isn't calculated: all states are assumed to have equal paths. The mean is a third of the Hall tensor's trace, and is negative for electrons. Our Hall coefficients missed their lab check, which was fixed beforehand for equal paths. In 15 nonmagnetic compounds at room temperature, two of them silicides and none an aluminide, the main method's differed from the measured ones by a median 59%, with one sign wrong, and 5 of 14 elements' signs were wrong too. For equal times the compounds' differed by 57%, with no sign wrong. With the phonons' own scattering they differed by 39%, with no sign wrong, in the 14 that gave a value. Most of the measurements are of films or were read off figures, and three doubtful ones were left out. Other studies of three of our worst misses, which we looked for only afterwards, differ from those used by up to tenfold and lie nearer to ours, so these figures may overstate our errors up to twofold."], "members": [{"member": "Li3Pd (Fm-3m)", "r²SCAN": 2.68, "PBEsol": 2.63, "LAK": 2.71, "HSE06": 2.77, "r²SCAN with spin–orbit coupling": 2.67}, {"member": "Li3Au (Fm-3m)", "note": "Its lattice has imaginary harmonic phonons at 295 K in r²SCAN and RPBE, of up to 2i meV. Whether the real crystal keeps this structure wasn't calculated. The mean Hall coefficient's sign depends on the scattering: r²SCAN's for equal paths is the opposite of that for equal times and the phonons' own scattering in PBEsol, and so may be wrong. In r²SCAN its bands' parts of the mean Hall coefficient for equal paths nearly cancel, so unequal scattering could change even its sign.", "r²SCAN": -0.141, "PBEsol": -0.276, "LAK": -0.121, "HSE06": -0.752, "r²SCAN with spin–orbit coupling": 0.426}, {"member": "Li3Tl (Fm-3m)", "note": "In HSE06 the program warned of a possible lower state, with a gap or unpaired spins, though true metals can get that warning too. None was searched for.", "r²SCAN": 0.621, "PBEsol": 0.623, "LAK": 0.623, "HSE06": 0.623, "r²SCAN with spin–orbit coupling": 0.626}, {"member": "Li3Pb (Fm-3m)", "r²SCAN": 2.46, "PBEsol": 2.44, "LAK": 2.44, "HSE06": 2.46, "r²SCAN with spin–orbit coupling": 3.21}], "agreement": {"margin": 0.05, "all methods": {"on_each_member's_sign": {"agree": 3, "disagree": 1}, "on_each_pair's_order": {"agree": 5, "disagree": 1}}, "PBEsol against r²SCAN": {"on_each_member's_sign": {"agree": 4, "disagree": 0}, "on_each_pair's_order": {"agree": 6, "disagree": 0}, "mean_difference": -0.0508, "mean_absolute_difference_as_percent_of_the_mean_size": 3.5, "mean_absolute_difference_in_changes_between_members_as_percent_of_their_mean_size": 4.3}, "LAK against r²SCAN": {"on_each_member's_sign": {"agree": 4, "disagree": 0}, "on_each_pair's_order": {"agree": 6, "disagree": 0}, "mean_difference": 0.008, "mean_absolute_difference_as_percent_of_the_mean_size": 1.2, "mean_absolute_difference_in_changes_between_members_as_percent_of_their_mean_size": 1.6}, "HSE06 against r²SCAN": {"on_each_member's_sign": {"agree": 4, "disagree": 0}, "on_each_pair's_order": {"agree": 6, "disagree": 0}, "mean_difference": -0.13, "mean_absolute_difference_as_percent_of_the_mean_size": 11.9, "mean_absolute_difference_in_changes_between_members_as_percent_of_their_mean_size": 20.4}, "r²SCAN with spin–orbit coupling against r²SCAN": {"on_each_member's_sign": {"agree": 3, "disagree": 1}, "on_each_pair's_order": {"agree": 5, "disagree": 1}, "mean_difference": 0.328, "mean_absolute_difference_as_percent_of_the_mean_size": 22.6, "mean_absolute_difference_in_changes_between_members_as_percent_of_their_mean_size": 27.6}}}, {"quantity": "the mean weak-field Hall coefficient at 295 K, for equal relaxation times, in 1e-10 m³/C", "methods_and_checks": ["Plane-wave PAW DFT, on perfect crystals at zero pressure, some of which may really be disordered, or stable only at another pressure or temperature. The main method is r²SCAN. Every method takes the main one's 0 K lattice. The transport is semiclassical, and the scattering isn't calculated: all states are assumed to have equal times. The mean is a third of the Hall tensor's trace, and is negative for electrons. Our Hall coefficients missed their lab check, which was fixed beforehand for equal paths. In 15 nonmagnetic compounds at room temperature, two of them silicides and none an aluminide, the main method's differed from the measured ones by a median 59%, with one sign wrong, and 5 of 14 elements' signs were wrong too. For equal times the compounds' differed by 57%, with no sign wrong. With the phonons' own scattering they differed by 39%, with no sign wrong, in the 14 that gave a value. Most of the measurements are of films or were read off figures, and three doubtful ones were left out. Other studies of three of our worst misses, which we looked for only afterwards, differ from those used by up to tenfold and lie nearer to ours, so these figures may overstate our errors up to twofold."], "members": [{"member": "Li3Pd (Fm-3m)", "r²SCAN": 0.473, "PBEsol": 0.461, "LAK": 0.512, "HSE06": 0.456, "r²SCAN with spin–orbit coupling": 0.421}, {"member": "Li3Au (Fm-3m)", "note": "Its lattice has imaginary harmonic phonons at 295 K in r²SCAN and RPBE, of up to 2i meV. Whether the real crystal keeps this structure wasn't calculated. The mean Hall coefficient's sign depends on the scattering: r²SCAN's for equal paths is the opposite of that for equal times and the phonons' own scattering in PBEsol, and so may be wrong. In r²SCAN its bands' parts of the mean Hall coefficient for equal paths nearly cancel, so unequal scattering could change even its sign.", "r²SCAN": 0.783, "PBEsol": 0.811, "LAK": 0.801, "HSE06": 0.59, "r²SCAN with spin–orbit coupling": 0.811}, {"member": "Li3Tl (Fm-3m)", "note": "In HSE06 the program warned of a possible lower state, with a gap or unpaired spins, though true metals can get that warning too. None was searched for.", "r²SCAN": 1.15, "PBEsol": 1.15, "LAK": 1.14, "HSE06": 1.13, "r²SCAN with spin–orbit coupling": 0.87}, {"member": "Li3Pb (Fm-3m)", "r²SCAN": 2.31, "PBEsol": 2.31, "LAK": 2.3, "HSE06": 2.3, "r²SCAN with spin–orbit coupling": 1.38}], "agreement": {"margin": 0.05, "all methods": {"on_each_member's_sign": {"agree": 4, "disagree": 0}, "on_each_pair's_order": {"agree": 6, "disagree": 0}}, "PBEsol against r²SCAN": {"on_each_member's_sign": {"agree": 4, "disagree": 0}, "on_each_pair's_order": {"agree": 6, "disagree": 0}, "mean_difference": 0.004, "mean_absolute_difference_as_percent_of_the_mean_size": 0.8, "mean_absolute_difference_in_changes_between_members_as_percent_of_their_mean_size": 2.0}, "LAK against r²SCAN": {"on_each_member's_sign": {"agree": 4, "disagree": 0}, "on_each_pair's_order": {"agree": 6, "disagree": 0}, "mean_difference": 0.00925, "mean_absolute_difference_as_percent_of_the_mean_size": 1.6, "mean_absolute_difference_in_changes_between_members_as_percent_of_their_mean_size": 3.0}, "HSE06 against r²SCAN": {"on_each_member's_sign": {"agree": 4, "disagree": 0}, "on_each_pair's_order": {"agree": 6, "disagree": 0}, "mean_difference": -0.06, "mean_absolute_difference_as_percent_of_the_mean_size": 5.1, "mean_absolute_difference_in_changes_between_members_as_percent_of_their_mean_size": 9.4}, "r²SCAN with spin–orbit coupling against r²SCAN": {"on_each_member's_sign": {"agree": 4, "disagree": 0}, "on_each_pair's_order": {"agree": 6, "disagree": 0}, "mean_difference": -0.308, "mean_absolute_difference_as_percent_of_the_mean_size": 27.4, "mean_absolute_difference_in_changes_between_members_as_percent_of_their_mean_size": 52.8}}}, {"quantity": "the mean weak-field Hall coefficient at 295 K, for the phonons' own scattering, in 1e-10 m³/C", "methods_and_checks": ["Plane-wave PAW DFT, on perfect crystals at zero pressure, some of which may really be disordered, or stable only at another pressure or temperature. The main method is r²SCAN. The linearised Boltzmann equation was solved at 295 K, at each functional's own 0 K lattice and without spin–orbit coupling, with harmonic phonons and their couplings from density-functional perturbation theory. It leaves out thermal expansion, anharmonicity, defects and all other scattering. The mean is a third of the Hall tensor's trace, and is negative for electrons. Our Hall coefficients missed their lab check, which was fixed beforehand for equal paths. In 15 nonmagnetic compounds at room temperature, two of them silicides and none an aluminide, the main method's differed from the measured ones by a median 59%, with one sign wrong, and 5 of 14 elements' signs were wrong too. For equal times the compounds' differed by 57%, with no sign wrong. With the phonons' own scattering they differed by 39%, with no sign wrong, in the 14 that gave a value. Most of the measurements are of films or were read off figures, and three doubtful ones were left out. Other studies of three of our worst misses, which we looked for only afterwards, differ from those used by up to tenfold and lie nearer to ours, so these figures may overstate our errors up to twofold."], "members": [{"member": "Li3Pd (Fm-3m)", "r²SCAN": 0.884, "PBEsol": 0.827, "RPBE": 0.774}, {"member": "Li3Au (Fm-3m)", "note": "Its lattice has imaginary harmonic phonons at 295 K in r²SCAN and RPBE, of up to 2i meV. Whether the real crystal keeps this structure wasn't calculated. In PBEsol the program warned that its phonons hadn't converged with their meshes. There's no value in r²SCAN and RPBE.", "PBEsol": 1.9}, {"member": "Li3Tl (Fm-3m)", "note": "In HSE06 the program warned of a possible lower state, with a gap or unpaired spins, though true metals can get that warning too. None was searched for.", "r²SCAN": 1.89, "PBEsol": 1.8, "RPBE": 1.86}, {"member": "Li3Pb (Fm-3m)", "r²SCAN": 3.42, "PBEsol": 3.3, "RPBE": 3.56}], "agreement": {"margin": 0.05, "all methods": {"on_each_member's_sign": {"agree": 3, "disagree": 0}, "on_each_pair's_order": {"agree": 3, "disagree": 0}}, "r²SCAN against PBEsol": {"on_each_member's_sign": {"agree": 3, "disagree": 0}, "on_each_pair's_order": {"agree": 3, "disagree": 0}, "mean_difference": 0.089, "mean_absolute_difference_as_percent_of_the_mean_size": 4.5, "mean_absolute_difference_in_changes_between_members_as_percent_of_their_mean_size": 2.5}, "RPBE against PBEsol": {"on_each_member's_sign": {"agree": 3, "disagree": 0}, "on_each_pair's_order": {"agree": 3, "disagree": 0}, "mean_difference": 0.089, "mean_absolute_difference_as_percent_of_the_mean_size": 6.3, "mean_absolute_difference_in_changes_between_members_as_percent_of_their_mean_size": 12.7}}}, {"quantity": "the transverse magnetoresistance at 295 K, in 10 T and for a path of 10 nm, in %", "methods_and_checks": ["Plane-wave PAW DFT, on perfect crystals at zero pressure, some of which may really be disordered, or stable only at another pressure or temperature. The main method is r²SCAN. Every method takes the main one's 0 K lattice. The transport is semiclassical, and the scattering isn't calculated: all states are assumed to have equal paths. It's a mean over three axes at right angles, and has no lab check."], "members": [{"member": "Li3Pd (Fm-3m)", "r²SCAN": 1.3, "PBEsol": 1.3, "LAK": 1.4, "HSE06": 1.5, "r²SCAN with spin–orbit coupling": 1.2}, {"member": "Li3Au (Fm-3m)", "note": "Its lattice has imaginary harmonic phonons at 295 K in r²SCAN and RPBE, of up to 2i meV. Whether the real crystal keeps this structure wasn't calculated.", "r²SCAN": 0.64, "PBEsol": 0.72, "LAK": 0.65, "HSE06": 0.85, "r²SCAN with spin–orbit coupling": 0.37}, {"member": "Li3Tl (Fm-3m)", "note": "In HSE06 the program warned of a possible lower state, with a gap or unpaired spins, though true metals can get that warning too. None was searched for.", "r²SCAN": 0.46, "PBEsol": 0.45, "LAK": 0.46, "HSE06": 0.46, "r²SCAN with spin–orbit coupling": 0.27}, {"member": "Li3Pb (Fm-3m)", "r²SCAN": 0.62, "PBEsol": 0.62, "LAK": 0.63, "HSE06": 0.62, "r²SCAN with spin–orbit coupling": 0.41}], "agreement": {"margin": 0.01, "all methods": {"on_each_member's_sign": {"agree": 4, "disagree": 0}, "on_each_pair's_order": {"agree": 5, "disagree": 1}}, "PBEsol against r²SCAN": {"on_each_member's_sign": {"agree": 4, "disagree": 0}, "on_each_pair's_order": {"agree": 6, "disagree": 0}, "mean_difference": 0.0175, "mean_absolute_difference_as_percent_of_the_mean_size": 3.0, "mean_absolute_difference_in_changes_between_members_as_percent_of_their_mean_size": 10.6}, "LAK against r²SCAN": {"on_each_member's_sign": {"agree": 4, "disagree": 0}, "on_each_pair's_order": {"agree": 6, "disagree": 0}, "mean_difference": 0.03, "mean_absolute_difference_as_percent_of_the_mean_size": 4.0, "mean_absolute_difference_in_changes_between_members_as_percent_of_their_mean_size": 11.8}, "HSE06 against r²SCAN": {"on_each_member's_sign": {"agree": 4, "disagree": 0}, "on_each_pair's_order": {"agree": 6, "disagree": 0}, "mean_difference": 0.102, "mean_absolute_difference_as_percent_of_the_mean_size": 13.6, "mean_absolute_difference_in_changes_between_members_as_percent_of_their_mean_size": 32.7}, "r²SCAN with spin–orbit coupling against r²SCAN": {"on_each_member's_sign": {"agree": 4, "disagree": 0}, "on_each_pair's_order": {"agree": 5, "disagree": 1}, "mean_difference": -0.193, "mean_absolute_difference_as_percent_of_the_mean_size": 25.5, "mean_absolute_difference_in_changes_between_members_as_percent_of_their_mean_size": 20.9}}}]}